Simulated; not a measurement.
{"material": "amorphous Y₂O₃ on GaSb", "family": "amorphous insulators on silicon, germanium and other cubic channels", "design": {"channel": "GaSb", "host": "Y", "guest": "Y", "share": 0.4, "nitrogen": 0}, "what": "one periodic stack of amorphous Y₂O₃ and GaSb(001), with two interfaces", "formula": "Ga48Y60O102Sb40", "method": "A stack is periodic, with two abrupt interfaces on GaSb(001), and has no native oxide, interlayer, hydrogen or fixed charge. Both of the channel's faces end in Ga. The insulator has just enough extra anions to take the electrons of the faces' cut bonds. The insulator was melted and quenched between the faces by the learned potential PET-MAD, with every mass set to 25 u, under restraints that keep the channel whole, its back bonds free of anions, the anions apart and the film unpolarised. Then r²SCAN relaxed it for up to about eight steps at one k-point, with the channel's inner planes held, and lined up the two sides by the potentials at their atoms. The insulator's edges are medians over 6 cells of the glass alone, which PET-MAD quenched and r²SCAN relaxed. They are from PBE0 with 1/ε∞ of exact exchange, in one snapshot of PET-MAD's zero-point and 300 K vibrations. The channel's edges are HSE06's at r²SCAN's lattice, with the valence edge raised as spin–orbit coupling raises r²SCAN's. The code is our DFT code, but for the channel's lattice and spin–orbit shift and the glass's ε∞, which are VASP's.", "check_against_measurements": {"summary": "This method failed its check, against internal photoemission from one group on 12 channels and photoemission from seven groups on silicon. Between channels, a change in the insulator's conduction edge over the channel's valence edge was 0.68 eV off (root mean square), where 0.5 was allowed and predicting no change gives 0.70. A change of insulator was 0.69 eV off for electrons, against 0.64, and 0.87 for holes, against 0.92. Without silica, both were about twice as far off as predicting no change. Against internal photoemission, the conduction edges of insulators other than silica lay 0.5 eV too low on silicon, on average, and 0.5 eV too high on germanium. Barriers for holes were 0.7 eV too high on average, and Al₂O₃'s and HfO₂'s on silicon 0.9 to 2.3 eV too high. Nine of the alloy channels weren't compared, SiGe among them. The channel's gap, which the barrier for electrons subtracts, is unchecked, as are the density, the permittivity and the bonds.", "properties": {}}, "caveats": ["The potential feels no long-range field, and it sets where the ions near the interface end up, and so the interface's dipole. Melting eight pairs again in r²SCAN moved their mean barriers by up to 0.7 eV, and the standard errors leave that out.", "A stack has a gap if r²SCAN gives it over 0.3 eV at its one k-point. The others are averaged in, and the mean is unsound if they are the majority.", "By our own rule, a cell is partly crystallised if its cations' strongest Bragg peak is over half a perfect crystal's. Glassy ones have 0.15 to 0.4 of it, and some lie between.", "The hybrid's gaps of these glasses can miss those of real films by about 2 eV either way. Silica's is 9.9 eV against a measured 8.9 (Afanas'ev and Stesmans, 2000)."], "this_stack": {"electron_barrier_ev": 1.83, "hole_barrier_ev": 3.116, "r2scan_gap_at_one_k_point_ev": 1.07}, "mean_of_all_stacks": {"electron_barrier_ev": 1.888, "hole_barrier_ev": 3.059, "percent_with_a_gap": 90.0}, "partly_crystallised": false, "strongest_bragg_peak_of_the_cations": 0.335, "mean_atom_of_the_channel_faces": {"bonds_to_insulator_anions": 2.062, "bonds_to_insulator_cations": 0.062, "bonds_along_the_face": 0.0, "share_with_under_four_bonds": 0.0}, "largest_force_left_ev_angstrom": 0.231, "quench_ps": 14.1, "structure_from_learned_potential": {"lattice_angstrom": [[12.272, 0.0, 0.0], [0.0, 12.272, 0.0], [0.0, 0.0, 34.015]], "sites_fractional": [["Ga", 0.0143, 0.0288, 0.4468], ["Ga", 0.2403, 0.2074, 0.4746], ["Ga", 0.042, 0.518, 0.4573], ["Ga", 0.2294, 0.7265, 0.4609], ["Ga", 0.524, 0.0273, 0.4551], ["Ga", 0.7277, 0.2254, 0.4503], ["Ga", 0.5242, 0.5511, 0.4551], ["Ga", 0.7396, 0.736, 0.4393], ["Sb", 0.1373, 0.365, 0.4133], ["Sb", 0.3704, 0.1312, 0.4134], ["Sb", 0.1274, 0.8727, 0.4095], ["Sb", 0.3734, 0.6368, 0.4085], ["Sb", 0.6193, 0.3822, 0.4118], ["Sb", 0.8709, 0.1296, 0.4029], ["Sb", 0.6217, 0.885, 0.4053], ["Sb", 0.8906, 0.6178, 0.405], ["Ga", 0.0064, 0.2604, 0.3626], ["Ga", 0.2539, 0.0015, 0.3637], ["Ga", 0.0027, 0.7531, 0.3607], ["Ga", 0.2476, 0.497, 0.3644], ["Ga", 0.4978, 0.2532, 0.3644], ["Ga", 0.751, 0.9991, 0.3593], ["Ga", 0.4992, 0.7536, 0.3609], ["Ga", 0.7507, 0.4963, 0.3627], ["Sb", 0.125, 0.125, 0.3157], ["Sb", 0.375, 0.375, 0.3157], ["Sb", 0.125, 0.625, 0.3157], ["Sb", 0.375, 0.875, 0.3157], ["Sb", 0.625, 0.125, 0.3157], ["Sb", 0.875, 0.375, 0.3157], ["Sb", 0.625, 0.625, 0.3157], ["Sb", 0.875, 0.875, 0.3157], ["Ga", 0.0, 0.0, 0.2706], ["Ga", 0.25, 0.25, 0.2706], ["Ga", 0.0, 0.5, 0.2706], ["Ga", 0.25, 0.75, 0.2706], ["Ga", 0.5, 0.0, 0.2706], ["Ga", 0.75, 0.25, 0.2706], ["Ga", 0.5, 0.5, 0.2706], ["Ga", 0.75, 0.75, 0.2706], ["Sb", 0.125, 0.375, 0.2255], ["Sb", 0.375, 0.125, 0.2255], ["Sb", 0.125, 0.875, 0.2255], ["Sb", 0.375, 0.625, 0.2255], ["Sb", 0.625, 0.375, 0.2255], ["Sb", 0.875, 0.125, 0.2255], ["Sb", 0.625, 0.875, 0.2255], ["Sb", 0.875, 0.625, 0.2255], ["Ga", 0.0, 0.25, 0.1804], ["Ga", 0.25, 0.0, 0.1804], ["Ga", 0.0, 0.75, 0.1804], ["Ga", 0.25, 0.5, 0.1804], ["Ga", 0.5, 0.25, 0.1804], ["Ga", 0.75, 0.0, 0.1804], ["Ga", 0.5, 0.75, 0.1804], ["Ga", 0.75, 0.5, 0.1804], ["Sb", 0.125, 0.125, 0.1353], ["Sb", 0.375, 0.375, 0.1353], ["Sb", 0.125, 0.625, 0.1353], ["Sb", 0.375, 0.875, 0.1353], ["Sb", 0.625, 0.125, 0.1353], ["Sb", 0.875, 0.375, 0.1353], ["Sb", 0.625, 0.625, 0.1353], ["Sb", 0.875, 0.875, 0.1353], ["Ga", 0.0028, 0.0021, 0.0894], ["Ga", 0.2491, 0.2506, 0.0914], ["Ga", 0.0024, 0.4963, 0.0896], ["Ga", 0.2481, 0.7566, 0.0873], ["Ga", 0.5017, 0.0005, 0.0908], ["Ga", 0.7565, 0.2469, 0.0881], ["Ga", 0.4966, 0.5059, 0.0893], ["Ga", 0.7515, 0.7482, 0.0904], ["Sb", 0.1282, 0.3699, 0.0438], ["Sb", 0.3857, 0.1374, 0.0472], ["Sb", 0.1392, 0.8996, 0.0413], ["Sb", 0.3807, 0.6404, 0.0408], ["Sb", 0.6319, 0.3851, 0.047], ["Sb", 0.8943, 0.1297, 0.0403], ["Sb", 0.6381, 0.8866, 0.0461], ["Sb", 0.8787, 0.6259, 0.0433], ["Ga", 0.0457, 0.2228, 0.9898], ["Ga", 0.2627, 0.0499, 0.9928], ["Ga", 0.9864, 0.786, 0.0063], ["Ga", 0.2836, 0.474, 0.0042], ["Ga", 0.4918, 0.2841, 0.0017], ["Ga", 0.7925, 0.9827, 0.9978], ["Ga", 0.531, 0.7595, 0.9968], ["Ga", 0.7167, 0.5384, 0.9999], ["O", 0.4106, 0.8245, 0.7506], ["O", 0.5356, 0.845, 0.9492], ["O", 0.1736, 0.5896, 0.571], ["O", 0.489, 0.2096, 0.6581], ["O", 0.5034, 0.9467, 0.5003], ["O", 0.6635, 0.8633, 0.724], ["Y", 0.3212, 0.8931, 0.8007], ["O", 0.037, 0.3098, 0.5516], ["O", 0.9599, 0.3667, 0.822], ["O", 0.62, 0.1341, 0.4744], ["O", 0.4132, 0.4515, 0.6569], ["Y", 0.5264, 0.0675, 0.8279], ["Y", 0.641, 0.59, 0.8382], ["O", 0.4033, 0.3897, 0.9057], ["O", 0.9394, 0.2948, 0.6634], ["Y", 0.5399, 0.0405, 0.9455], ["Y", 0.7725, 0.2695, 0.8143], ["Y", 0.7972, 0.6004, 0.5074], ["Y", 0.5321, 0.4022, 0.7851], ["Y", 0.2748, 0.7762, 0.5718], ["Y", 0.0186, 0.3225, 0.7632], ["O", 0.3123, 0.7108, 0.6329], ["Y", 0.038, 0.7044, 0.6192], ["Y", 0.2725, 0.523, 0.9007], ["O", 0.6572, 0.6216, 0.4638], ["Y", 0.0865, 0.9898, 0.6114], ["O", 0.1816, 0.1323, 0.6296], ["Y", 0.3156, 0.224, 0.9247], ["O", 0.4793, 0.7805, 0.5713], ["Y", 0.5223, 0.5027, 0.9373], ["Y", 0.2002, 0.2295, 0.5709], ["O", 0.624, 0.65, 0.9765], ["Y", 0.7948, 0.455, 0.899], ["O", 0.182, 0.2778, 0.8882], ["O", 0.8695, 0.8577, 0.9815], ["O", 0.5801, 0.2592, 0.8209], ["O", 0.3878, 0.0591, 0.7766], ["Y", 0.8185, 0.5688, 0.7661], ["O", 0.5163, 0.223, 0.9522], ["O", 0.0831, 0.8457, 0.6513], ["Y", 0.9993, 0.772, 0.9077], ["O", 0.2912, 0.2202, 0.6988], ["O", 0.6269, 0.3037, 0.5808], ["O", 0.7882, 0.872, 0.5664], ["O", 0.1422, 0.2088, 0.7942], ["O", 0.9127, 0.6661, 0.5627], ["O", 0.4939, 0.5848, 0.7986], ["Y", 0.7469, 0.9924, 0.7676], ["Y", 0.3382, 0.3922, 0.7149], ["O", 0.3784, 0.1804, 0.5874], ["O", 0.109, 0.619, 0.8987], ["O", 0.2025, 0.4926, 0.9591], ["O", 0.1968, 0.3598, 0.6164], ["Y", 0.8196, 0.784, 0.837], ["Y", 0.0222, 0.5408, 0.846], ["O", 0.7722, 0.2781, 0.8793], ["O", 0.5868, 0.9375, 0.7896], ["O", 0.4956, 0.6903, 0.6936], ["O", 0.9891, 0.7317, 0.8444], ["Y", 0.3474, 0.0926, 0.6541], ["O", 0.2809, 0.9501, 0.5767], ["O", 0.8185, 0.151, 0.571], ["O", 0.6388, 0.1113, 0.7348], ["O", 0.6041, 0.6212, 0.6223], ["O", 0.9279, 0.0256, 0.6366], ["O", 0.8901, 0.1856, 0.7666], ["O", 0.5313, 0.3883, 0.7229], ["O", 0.3941, 0.1955, 0.8658], ["O", 0.9717, 0.4476, 0.9023], ["Y", 0.1644, 0.9751, 0.5169], ["O", 0.4253, 0.9143, 0.8525], ["Y", 0.3154, 0.7503, 0.7007], ["Y", 0.5561, 0.2786, 0.8847], ["O", 0.0848, 0.5621, 0.6545], ["Y", 0.0352, 0.5504, 0.9506], ["Y", 0.7931, 0.2945, 0.6149], ["O", 0.8762, 0.4547, 0.6022], ["O", 0.1786, 0.1645, 0.9733], ["O", 0.711, 0.6189, 0.7166], ["O", 0.1677, 0.5921, 0.4781], ["O", 0.8921, 0.9164, 0.802], ["O", 0.4113, 0.4068, 0.9858], ["Y", 0.9276, 0.8311, 0.532], ["Y", 0.2632, 0.5253, 0.6258], ["O", 0.966, 0.2523, 0.9476], ["O", 0.1006, 0.1348, 0.4747], ["O", 0.6114, 0.4604, 0.8822], ["O", 0.0851, 0.0879, 0.5572], ["Y", 0.4651, 0.3232, 0.6095], ["O", 0.7068, 0.4396, 0.793], ["O", 0.929, 0.707, 0.7456], ["O", 0.9797, 0.972, 0.4964], ["Y", 0.0941, 0.5747, 0.7215], ["O", 0.8713, 0.6634, 0.9264], ["Y", 0.0702, 0.769, 0.7881], ["Y", 0.417, 0.0355, 0.5513], ["Y", 0.6231, 0.8564, 0.5358], ["O", 0.8419, 0.8798, 0.8923], ["O", 0.8899, 0.9525, 0.7173], ["O", 0.7102, 0.7037, 0.7941], ["Y", 0.2874, 0.4929, 0.5203], ["O", 0.1499, 0.7605, 0.7272], ["Y", 0.67, 0.1787, 0.5379], ["Y", 0.5729, 0.7332, 0.7535], ["O", 0.2234, 0.4741, 0.8423], ["O", 0.4175, 0.6284, 0.9094], ["O", 0.7998, 0.2454, 0.4975], ["O", 0.2534, 0.9819, 0.7007], ["O", 0.6074, 0.0217, 0.567], ["Y", 0.479, 0.7876, 0.8915], ["O", 0.2512, 0.8047, 0.5063], ["O", 0.4606, 0.9457, 0.6668], ["O", 0.5971, 0.0891, 0.8893], ["Y", 0.8849, 0.4808, 0.6674], ["Y", 0.122, 0.27, 0.668], ["Y", 0.8966, 0.1218, 0.6916], ["Y", 0.5074, 0.9815, 0.7309], ["Y", 0.2329, 0.1138, 0.746], ["Y", 0.7413, 0.7875, 0.9356], ["O", 0.1473, 0.3881, 0.7191], ["Y", 0.2685, 0.296, 0.8318], ["O", 0.4541, 0.5481, 0.5036], ["O", 0.2438, 0.7402, 0.8134], ["O", 0.6472, 0.7384, 0.8789], ["O", 0.8256, 0.5732, 0.8452], ["O", 0.083, 0.8426, 0.5674], ["O", 0.7143, 0.3991, 0.6646], ["O", 0.1381, 0.9555, 0.7802], ["O", 0.2931, 0.1003, 0.5117], ["Y", 0.7622, 0.0067, 0.6127], ["Y", 0.0113, 0.4799, 0.5626], ["O", 0.0626, 0.7245, 0.9658], ["Y", 0.2903, 0.576, 0.7935], ["O", 0.6742, 0.6676, 0.5463], ["O", 0.7203, 0.0035, 0.9508], ["Y", 0.0049, 0.2718, 0.8867], ["O", 0.7057, 0.4624, 0.954], ["O", 0.0973, 0.5819, 0.7866], ["Y", 0.7873, 0.068, 0.8853], ["Y", 0.9548, 0.1775, 0.525], ["O", 0.2531, 0.3237, 0.5108], ["Y", 0.813, 0.7865, 0.7008], ["O", 0.9519, 0.1138, 0.8613], ["O", 0.881, 0.6729, 0.6513], ["O", 0.8095, 0.7681, 0.4878], ["O", 0.3572, 0.0485, 0.9502], ["Y", 0.5186, 0.6027, 0.5649], ["Y", 0.5271, 0.7968, 0.6424], ["Y", 0.5815, 0.5299, 0.6792], ["O", 0.9524, 0.5064, 0.5014], ["O", 0.7032, 0.839, 0.6393], ["O", 0.9338, 0.4686, 0.7303], ["O", 0.3513, 0.3867, 0.781], ["Y", 0.9964, 0.064, 0.8028], ["O", 0.3849, 0.4813, 0.5762], ["O", 0.284, 0.5766, 0.7257], ["Y", 0.0851, 0.9221, 0.7085], ["Y", 0.6239, 0.245, 0.6935], ["Y", 0.7643, 0.6998, 0.6032], ["O", 0.0684, 0.1288, 0.7124], ["O", 0.7323, 0.0888, 0.8244], ["O", 0.744, 0.1551, 0.6546]]}, "structure_after_r2scan": {"lattice_angstrom": [[12.272, 0.0, 0.0], [0.0, 12.272, 0.0], [0.0, 0.0, 34.015]], "sites_fractional": [["Ga", 0.0132, 0.0146, 0.4462], ["Ga", 0.2421, 0.1838, 0.4751], ["Ga", 0.0353, 0.5082, 0.4541], ["Ga", 0.2261, 0.7125, 0.4595], ["Ga", 0.5248, 0.0113, 0.4536], ["Ga", 0.7263, 0.2148, 0.4501], ["Ga", 0.5183, 0.5404, 0.4542], ["Ga", 0.7337, 0.7303, 0.4388], ["Sb", 0.1375, 0.3591, 0.4117], ["Sb", 0.3715, 0.1209, 0.4137], ["Sb", 0.1292, 0.865, 0.4087], ["Sb", 0.3721, 0.6301, 0.4076], ["Sb", 0.6187, 0.3743, 0.4122], ["Sb", 0.873, 0.1244, 0.4032], ["Sb", 0.623, 0.8789, 0.4029], ["Sb", 0.8888, 0.6176, 0.4047], ["Ga", 0.005, 0.2579, 0.3619], ["Ga", 0.2528, 0.9984, 0.3634], ["Ga", 0.0015, 0.7519, 0.3601], ["Ga", 0.2448, 0.4942, 0.3635], ["Ga", 0.4954, 0.2492, 0.3645], ["Ga", 0.7518, 0.9988, 0.3587], ["Ga", 0.4959, 0.7496, 0.3602], ["Ga", 0.7485, 0.4932, 0.3631], ["Sb", 0.125, 0.125, 0.3157], ["Sb", 0.375, 0.375, 0.3157], ["Sb", 0.125, 0.625, 0.3157], ["Sb", 0.375, 0.875, 0.3157], ["Sb", 0.625, 0.125, 0.3157], ["Sb", 0.875, 0.375, 0.3157], ["Sb", 0.625, 0.625, 0.3157], ["Sb", 0.875, 0.875, 0.3157], ["Ga", 0.0, 0.0, 0.2706], ["Ga", 0.25, 0.25, 0.2706], ["Ga", 0.0, 0.5, 0.2706], ["Ga", 0.25, 0.75, 0.2706], ["Ga", 0.5, 0.0, 0.2706], ["Ga", 0.75, 0.25, 0.2706], ["Ga", 0.5, 0.5, 0.2706], ["Ga", 0.75, 0.75, 0.2706], ["Sb", 0.125, 0.375, 0.2255], ["Sb", 0.375, 0.125, 0.2255], ["Sb", 0.125, 0.875, 0.2255], ["Sb", 0.375, 0.625, 0.2255], ["Sb", 0.625, 0.375, 0.2255], ["Sb", 0.875, 0.125, 0.2255], ["Sb", 0.625, 0.875, 0.2255], ["Sb", 0.875, 0.625, 0.2255], ["Ga", 0.0, 0.25, 0.1804], ["Ga", 0.25, 0.0, 0.1804], ["Ga", 0.0, 0.75, 0.1804], ["Ga", 0.25, 0.5, 0.1804], ["Ga", 0.5, 0.25, 0.1804], ["Ga", 0.75, 0.0, 0.1804], ["Ga", 0.5, 0.75, 0.1804], ["Ga", 0.75, 0.5, 0.1804], ["Sb", 0.125, 0.125, 0.1353], ["Sb", 0.375, 0.375, 0.1353], ["Sb", 0.125, 0.625, 0.1353], ["Sb", 0.375, 0.875, 0.1353], ["Sb", 0.625, 0.125, 0.1353], ["Sb", 0.875, 0.375, 0.1353], ["Sb", 0.625, 0.625, 0.1353], ["Sb", 0.875, 0.875, 0.1353], ["Ga", 0.0032, 0.9997, 0.0884], ["Ga", 0.2511, 0.2485, 0.0921], ["Ga", 0.0009, 0.497, 0.0894], ["Ga", 0.248, 0.7553, 0.0865], ["Ga", 0.5031, 0.9993, 0.0905], ["Ga", 0.7578, 0.2447, 0.0876], ["Ga", 0.4957, 0.5052, 0.0888], ["Ga", 0.7505, 0.7479, 0.0904], ["Sb", 0.1285, 0.367, 0.0453], ["Sb", 0.3821, 0.1315, 0.047], ["Sb", 0.1308, 0.8887, 0.0388], ["Sb", 0.3753, 0.6337, 0.039], ["Sb", 0.6262, 0.3771, 0.0464], ["Sb", 0.8899, 0.1219, 0.0386], ["Sb", 0.6353, 0.882, 0.0449], ["Sb", 0.8692, 0.6189, 0.0431], ["Ga", 0.0448, 0.2209, 0.9928], ["Ga", 0.2558, 0.04, 0.9936], ["Ga", 0.9778, 0.7695, 0.0032], ["Ga", 0.2776, 0.4667, 0.0021], ["Ga", 0.4855, 0.2758, 0.0004], ["Ga", 0.7888, 0.9698, 0.9952], ["Ga", 0.5271, 0.7514, 0.997], ["Ga", 0.7073, 0.5286, 0.9986], ["O", 0.3964, 0.8011, 0.7486], ["O", 0.5301, 0.8345, 0.9483], ["O", 0.1639, 0.5397, 0.5653], ["O", 0.474, 0.1897, 0.6568], ["O", 0.5081, 0.9279, 0.4984], ["O", 0.6315, 0.8304, 0.7137], ["Y", 0.3087, 0.8686, 0.7991], ["O", 0.0324, 0.2887, 0.5521], ["O", 0.946, 0.3437, 0.8191], ["O", 0.6172, 0.122, 0.4722], ["O", 0.4041, 0.431, 0.6546], ["Y", 0.515, 0.0465, 0.8262], ["Y", 0.623, 0.5703, 0.8362], ["O", 0.3892, 0.373, 0.9045], ["O", 0.929, 0.2722, 0.6614], ["Y", 0.5322, 0.0291, 0.946], ["Y", 0.7611, 0.2515, 0.8143], ["Y", 0.789, 0.5855, 0.5045], ["Y", 0.5183, 0.3771, 0.7831], ["Y", 0.2721, 0.7583, 0.5704], ["Y", 0.0031, 0.297, 0.7609], ["O", 0.2441, 0.684, 0.6303], ["Y", 0.0455, 0.6824, 0.6217], ["Y", 0.2622, 0.5077, 0.8979], ["O", 0.6508, 0.613, 0.4613], ["Y", 0.0764, 0.9661, 0.6111], ["O", 0.1721, 0.1057, 0.6288], ["Y", 0.301, 0.2086, 0.9236], ["O", 0.4662, 0.7584, 0.5696], ["Y", 0.5105, 0.4869, 0.9358], ["Y", 0.1944, 0.2029, 0.5702], ["O", 0.6191, 0.6426, 0.9759], ["Y", 0.7803, 0.4439, 0.8976], ["O", 0.1659, 0.2531, 0.8863], ["O", 0.8626, 0.8442, 0.9774], ["O", 0.5676, 0.2373, 0.8198], ["O", 0.3746, 0.0342, 0.7752], ["Y", 0.8014, 0.5458, 0.7641], ["O", 0.5069, 0.2125, 0.9507], ["O", 0.0512, 0.8288, 0.6528], ["Y", 0.9841, 0.7472, 0.9056], ["O", 0.2792, 0.1928, 0.6982], ["O", 0.614, 0.2786, 0.5789], ["O", 0.7881, 0.85, 0.566], ["O", 0.1276, 0.1834, 0.7924], ["O", 0.9056, 0.6421, 0.5583], ["O", 0.4787, 0.5593, 0.7951], ["Y", 0.7393, 0.9814, 0.7668], ["Y", 0.327, 0.3662, 0.7122], ["O", 0.3723, 0.1512, 0.5858], ["O", 0.0956, 0.5958, 0.896], ["O", 0.1958, 0.4736, 0.9564], ["O", 0.2096, 0.3231, 0.6185], ["Y", 0.8066, 0.7612, 0.833], ["Y", 0.009, 0.5182, 0.8427], ["O", 0.7666, 0.2618, 0.8789], ["O", 0.5807, 0.9193, 0.7859], ["O", 0.4722, 0.6622, 0.6906], ["O", 0.976, 0.7081, 0.842], ["Y", 0.3367, 0.0688, 0.6524], ["O", 0.2736, 0.9289, 0.5759], ["O", 0.8113, 0.1304, 0.5693], ["O", 0.6271, 0.0893, 0.7316], ["O", 0.6018, 0.6075, 0.6226], ["O", 0.9213, 0.0148, 0.6351], ["O", 0.8755, 0.1587, 0.7663], ["O", 0.5181, 0.3648, 0.7208], ["O", 0.3797, 0.1781, 0.8644], ["O", 0.9567, 0.4311, 0.8976], ["Y", 0.1603, 0.9552, 0.5161], ["O", 0.4151, 0.892, 0.8496], ["Y", 0.297, 0.7305, 0.6983], ["Y", 0.5398, 0.2604, 0.8834], ["O", 0.0689, 0.5214, 0.6516], ["Y", 0.0248, 0.5218, 0.948], ["Y", 0.7797, 0.274, 0.6126], ["O", 0.8602, 0.4346, 0.5991], ["O", 0.1725, 0.1551, 0.9742], ["O", 0.6913, 0.597, 0.7153], ["O", 0.1631, 0.578, 0.4749], ["O", 0.8785, 0.9004, 0.8012], ["O", 0.4077, 0.4011, 0.9852], ["Y", 0.9253, 0.8101, 0.5312], ["Y", 0.2509, 0.4949, 0.6224], ["O", 0.9732, 0.2731, 0.951], ["O", 0.1001, 0.1174, 0.4753], ["O", 0.598, 0.4404, 0.8805], ["O", 0.0772, 0.0645, 0.5568], ["Y", 0.4502, 0.2996, 0.6071], ["O", 0.6919, 0.4168, 0.7912], ["O", 0.9072, 0.69, 0.7483], ["O", 0.9775, 0.9504, 0.495], ["Y", 0.0848, 0.5445, 0.7191], ["O", 0.8548, 0.638, 0.9245], ["Y", 0.0583, 0.7431, 0.7859], ["Y", 0.4161, 0.0066, 0.5508], ["Y", 0.6266, 0.8321, 0.5332], ["O", 0.8271, 0.8554, 0.8892], ["O", 0.8685, 0.9323, 0.7154], ["O", 0.6897, 0.6832, 0.7919], ["Y", 0.2807, 0.471, 0.5183], ["O", 0.1309, 0.7337, 0.7241], ["Y", 0.6631, 0.1561, 0.5361], ["Y", 0.5541, 0.7029, 0.7505], ["O", 0.21, 0.4512, 0.8405], ["O", 0.4071, 0.6127, 0.9069], ["O", 0.7952, 0.2288, 0.498], ["O", 0.2371, 0.9543, 0.6995], ["O", 0.6065, 0.9967, 0.5657], ["Y", 0.4683, 0.7732, 0.8917], ["O", 0.2429, 0.7868, 0.5061], ["O", 0.448, 0.9234, 0.6651], ["O", 0.5824, 0.07, 0.8882], ["Y", 0.8813, 0.4562, 0.6641], ["Y", 0.112, 0.2427, 0.6668], ["Y", 0.8818, 0.1019, 0.6895], ["Y", 0.4953, 0.959, 0.7297], ["Y", 0.2197, 0.0881, 0.745], ["Y", 0.7302, 0.7645, 0.934], ["O", 0.1351, 0.3606, 0.7176], ["Y", 0.2523, 0.2732, 0.8303], ["O", 0.4488, 0.5349, 0.5027], ["O", 0.2317, 0.7151, 0.8103], ["O", 0.6321, 0.7156, 0.8779], ["O", 0.8088, 0.554, 0.8415], ["O", 0.0774, 0.8161, 0.5689], ["O", 0.7005, 0.3747, 0.6621], ["O", 0.1239, 0.9305, 0.7792], ["O", 0.2933, 0.0734, 0.5107], ["Y", 0.7587, 0.987, 0.6105], ["Y", 0.9971, 0.4607, 0.5586], ["O", 0.0483, 0.6992, 0.9632], ["Y", 0.2771, 0.5496, 0.7907], ["O", 0.6691, 0.6435, 0.5459], ["O", 0.7158, 0.0003, 0.9491], ["Y", 0.9885, 0.2546, 0.8879], ["O", 0.6908, 0.4515, 0.9528], ["O", 0.0858, 0.5567, 0.7834], ["Y", 0.7738, 0.0445, 0.8842], ["Y", 0.9496, 0.1581, 0.5247], ["O", 0.2523, 0.2989, 0.5112], ["Y", 0.8026, 0.7641, 0.6994], ["O", 0.9395, 0.0933, 0.863], ["O", 0.877, 0.6452, 0.6517], ["O", 0.7881, 0.7623, 0.49], ["O", 0.3484, 0.036, 0.9502], ["Y", 0.5124, 0.5853, 0.5653], ["Y", 0.5467, 0.7827, 0.6512], ["Y", 0.5688, 0.5045, 0.6766], ["O", 0.9424, 0.4882, 0.4971], ["O", 0.7173, 0.8179, 0.6391], ["O", 0.9205, 0.4465, 0.7285], ["O", 0.337, 0.3613, 0.7785], ["Y", 0.9863, 0.0445, 0.8043], ["O", 0.3796, 0.4628, 0.5745], ["O", 0.2701, 0.5514, 0.723], ["Y", 0.0664, 0.9027, 0.7092], ["Y", 0.6114, 0.2234, 0.6908], ["Y", 0.7665, 0.6741, 0.602], ["O", 0.0541, 0.1055, 0.7113], ["O", 0.7191, 0.0709, 0.8236], ["O", 0.7313, 0.1336, 0.6522]]}, "definitions": "The barrier for holes is the channel's valence edge less the insulator's, and that for electrons is the insulator's conduction edge less the channel's. By our own rule, the glass's valence edge passes over one filled level for every 20 anions, which in oxides usually puts it 0.2 to 0.7 eV under the highest, and with nitrogen can put it further. Its conduction edge passes over up to as many empty levels that are spread over fewer than ten atoms.", "run_times": ["r²SCAN and HSE06 on the channel's crystal in our DFT code (8 atoms): 64 s on 16 vCPUs (AMD EPYC).", "melt, quench and vibrations of the glass with PET-MAD, 6 runs (100 atoms): 794 to 1,457 s each on 4 vCPUs (AMD EPYC, Intel Xeon).", "r²SCAN relaxation of the glass in our DFT code, 6 runs (100 atoms): 71 to 793 s each on 16 vCPUs (AMD EPYC, Intel Xeon).", "levels of the glass in our DFT code, once with HSE06 and twice with dielectric-dependent PBE0, 6 runs (100 atoms): 268 to 374 s each on 16 vCPUs (AMD EPYC, Intel Xeon).", "melt and quench of the insulator on the channel with PET-MAD, 10 runs (250 atoms): 678 to 2,025 s each on 16 vCPUs (AMD EPYC, Intel Xeon).", "r²SCAN relaxation of the stack in our DFT code, 10 runs (250 atoms): 273 to 934 s each on 16 vCPUs (AMD EPYC, Intel Xeon)."]}